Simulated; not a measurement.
{"series": "Knocking atoms off hydroxylated monoclinic HfO₂(001), with 7.6 bridging OH per nm², then modified (OH replaced by Br: 4 in the cell, or 3.8 per nm²), along the normal", "what_changes": "the kicked atoms", "about": "These values are gathered from the members' own records, and the series may have further members that aren't given here. A pair of members is compared in the methods that have both. The methods disagree on it if two put it in opposite orders, each by more than any stated margin, and it's otherwise too close to tell if one is within that margin. Signs are counted likewise. A percentage is null where the mean size is within the margin. Agreement between methods doesn't show that they're right.", "quantities": [{"quantity": "the least kick that takes it off, in eV", "methods_and_checks": ["Molecular dynamics in r²SCAN in VASP, on few k-points, with each threshold found to within 3%. Where surfaces are compared, each has one site, chosen for its few bonds to the host, and beside a foreign atom if any is. It needn't be the easiest site. A group's atoms all get the same velocity, and the threshold for a recoil of just one of them could be quite different. A sample was searched again in other functionals. Three thresholds in r²SCAN were checked against electron-beam damage. A threshold's largest part is the energy to free an atom, which was checked by 24 elements' cohesive energies, without zero-point or spin–orbit terms. In r²SCAN those are a mean of 0.36 eV (6%) off, and the differences between elements 0.51 eV (25%), of which 94% have the right sign. The three thresholds meet the marks that were set beforehand, and those differences miss theirs, of 20%. Neither check has a surface of this sort, so it's unchecked."], "members": [{"member": "Br from atom 113, with 2 bonds to Hf", "note": "Its own record lists doubts.", "r²SCAN": 6.14}, {"member": "HfBr from atom 66, with 6 bonds to Hf and O", "note": "HfBrO(OH) leaves. Its own record lists doubts.", "r²SCAN": 11.6}]}, {"quantity": "the frozen removal energy, in eV", "methods_and_checks": ["In VASP, on few k-points. The energy to take the kicked atoms far away with every atom frozen, theirs and the slab's, as single points on the r²SCAN structure. The slab and the free atoms are each neutral, and each the lowest that a few starting spins led to. The other methods start from r²SCAN's electronic states, and only rVV10 has long-range dispersion. Nothing relaxes, so it's more than a desorption energy. It can't be measured."], "members": [{"member": "Br from atom 113, with 2 bonds to Hf", "note": "Its own record lists doubts.", "r²SCAN": 5.45, "r²SCAN+rVV10": 5.63, "PBEsol": 5.48, "RPBE": 4.81, "HSE06": 5.28}, {"member": "HfBr from atom 66, with 6 bonds to Hf and O", "note": "Its own record lists doubts.", "r²SCAN": 21.16, "r²SCAN+rVV10": 21.66, "PBEsol": 21.05, "RPBE": 18.53, "HSE06": 21.11}], "agreement": {"margin": 0.1, "all methods": {"on_each_member's_sign": {"agree": 2, "disagree": 0}, "on_each_pair's_order": {"agree": 1, "disagree": 0}}, "r²SCAN+rVV10 against r²SCAN": {"on_each_member's_sign": {"agree": 2, "disagree": 0}, "on_each_pair's_order": {"agree": 1, "disagree": 0}, "mean_difference": 0.34, "mean_absolute_difference_as_percent_of_the_mean_size": 2.6, "mean_absolute_difference_in_changes_between_members_as_percent_of_their_mean_size": 2.0}, "PBEsol against r²SCAN": {"on_each_member's_sign": {"agree": 2, "disagree": 0}, "on_each_pair's_order": {"agree": 1, "disagree": 0}, "mean_difference": -0.04, "mean_absolute_difference_as_percent_of_the_mean_size": 0.5, "mean_absolute_difference_in_changes_between_members_as_percent_of_their_mean_size": 0.9}, "RPBE against r²SCAN": {"on_each_member's_sign": {"agree": 2, "disagree": 0}, "on_each_pair's_order": {"agree": 1, "disagree": 0}, "mean_difference": -1.63, "mean_absolute_difference_as_percent_of_the_mean_size": 12.3, "mean_absolute_difference_in_changes_between_members_as_percent_of_their_mean_size": 12.7}, "HSE06 against r²SCAN": {"on_each_member's_sign": {"agree": 2, "disagree": 0}, "on_each_pair's_order": {"agree": 1, "disagree": 0}, "mean_difference": -0.11, "mean_absolute_difference_as_percent_of_the_mean_size": 0.8, "mean_absolute_difference_in_changes_between_members_as_percent_of_their_mean_size": 0.8}}}]}